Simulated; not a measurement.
{"formula": "LaY15O24", "space_group": "C2", "property": "Seebeck coefficient against doping and temperature", "of": {"carriers": "electrons"}, "method": {"name": "Boltzmann equation at a constant relaxation time, on r²SCAN's bands with spin–orbit coupling", "program": "The DFT code and BoltzTraP2 26.3.1", "known_error": "In our only tests with gaps over 1 eV in r²SCAN, on three oxides and TiCoSb, whose gaps reach 2.2 eV, it fell short of all 14 measured coefficients, typically by a third."}, "notes": ["BoltzTraP2 interpolated the bands from 144 k-points that symmetry leaves distinct, and misses further points near the edges by about 3 meV.", "Each mass is that of one parabolic band with as many electrons and the same conductivity or Seebeck coefficient. The Seebeck mass is null where no such band was found.", "The values without an axis are for grains of all orientations side by side. In so low a symmetry the axes are the conductivity's principal ones, which are found anew at each doping and temperature.", "While one sign of carrier conducts, the coefficient depends on how the relaxation time changes with energy, and not on its length. The second set of values has scattering in proportion to the density of states, which in doped crystals missed measurements by more, nearly always falling short, and sometimes had the wrong sign.", "The highest power factor is sought among the dopings of 10¹⁷ to 10²¹ per cm³ that give the coefficient the carriers' own sign, and leave the Fermi level within 0.5 eV of the gap.", "Doping only moves the Fermi level in the static crystal's bands, which is crude at 10²¹ per cm³. Phonon drag and polarons are left out, and whether the crystal can be so doped or so heated isn't calculated.", "The remaining notes are on the crystal's structure and ground state.", "The gap in r²SCAN is typically 20 to 30% too narrow, by our tests."], "values": {"net_doping_per_cm3": [1e+18, 1e+19, 1e+20, 1e+21], "seebeck_coefficient_microvolt_per_K": {"300 K": [-424, -232, -80, -4], "600 K": [-515, -319, -140, -14], "900 K": [-568, -371, -183, -36]}, "seebeck_coefficient_with_scattering_by_density_of_states_microvolt_per_K": {"300 K": [-371, -184, -46, 48], "600 K": [-460, -265, -91, 48], "900 K": [-511, -314, -128, 30]}, "seebeck_coefficient_by_axis_microvolt_per_K": {"best conducting": {"300 K": [-424, -232, -80, -10], "600 K": [-515, -319, -141, -21], "900 K": [-569, -372, -184, -41]}, "second": {"300 K": [-424, -232, -80, -4], "600 K": [-515, -319, -141, -15], "900 K": [-570, -373, -186, -38]}, "third": {"300 K": [-424, -231, -79, 4], "600 K": [-514, -318, -139, -5], "900 K": [-566, -368, -180, -27]}}, "conductivity_over_relaxation_time_1e18_per_ohm_m_s": {"300 K": [0.046, 0.46, 4.2, 21], "600 K": [0.043, 0.42, 3.9, 19], "900 K": [0.037, 0.37, 3.4, 16]}, "conductivity_over_relaxation_time_by_axis_1e18_per_ohm_m_s": {"best conducting": {"300 K": [0.047, 0.47, 4.3, 23], "600 K": [0.044, 0.43, 4.0, 20], "900 K": [0.038, 0.38, 3.5, 17]}, "second": {"300 K": [0.046, 0.46, 4.2, 22], "600 K": [0.042, 0.42, 3.9, 19], "900 K": [0.037, 0.37, 3.4, 17]}, "third": {"300 K": [0.045, 0.45, 4.1, 19], "600 K": [0.042, 0.41, 3.8, 17], "900 K": [0.036, 0.36, 3.3, 14]}}, "fermi_level_above_the_conduction_band_bottom_eV": {"300 K": [-0.06, 0.0, 0.12, 0.45], "600 K": [-0.18, -0.06, 0.1, 0.42], "900 K": [-0.33, -0.15, 0.06, 0.37]}, "conductivity_mass_in_electron_masses": {"300 K": [0.61, 0.62, 0.67, 1.3], "600 K": [0.66, 0.67, 0.72, 1.5], "900 K": [0.76, 0.77, 0.83, 1.8]}, "seebeck_mass_in_electron_masses": {"300 K": [0.58, 0.58, 0.6, null], "600 K": [0.59, 0.59, 0.6, 0.24], "900 K": [0.6, 0.6, 0.6, 0.4]}, "highest_power_factor_over_relaxation_time_1e10_W_per_m_K2_s": {"300 K": 3.0, "600 K": 7.7, "900 K": 11}, "doping_at_that_power_factor_per_cm3": {"300 K": 4e+19, "600 K": 9e+19, "900 K": 1e+20}, "seebeck_coefficient_at_that_power_factor_microvolt_per_K": {"300 K": -138, "600 K": -145, "900 K": -166}, "gap_of_these_bands_eV": 4.51}, "structure": {"cell": {"a": 15.03, "b": 10.663, "c": 10.654, "beta": 134.82}, "sites": [["La", "2a", 0, 0.0006, 0], ["Y", "2a", 0, 0.5058, 0], ["Y", "2b", 0, 0.4396, 0.5], ["Y", "2b", 0, 0.9404, 0.5], ["Y", "4c", 0.0324, 0.7202, 0.2847], ["Y", "4c", 0.0342, 0.2244, 0.7833], ["Y", "4c", 0.2473, 0.2197, 0.745], ["Y", "4c", 0.2476, 0.4712, 0.5282], ["Y", "4c", 0.2491, 0.4733, 0.033], ["Y", "4c", 0.2486, 0.7244, 0.7482], ["O", "4c", 0.1087, 0.0923, 0.7068], ["O", "4c", 0.1094, 0.3534, 0.0115], ["O", "4c", 0.1092, 0.5925, 0.5117], ["O", "4c", 0.1159, 0.8459, 0.2209], ["O", "4c", 0.117, 0.3217, 0.4773], ["O", "4c", 0.1201, 0.6255, 0.981], ["O", "4c", 0.1195, 0.8224, 0.7605], ["O", "4c", 0.1243, 0.1264, 0.2712], ["O", "4c", 0.1506, 0.5792, 0.2806], ["O", "4c", 0.151, 0.8633, 0.5222], ["O", "4c", 0.1537, 0.3634, 0.7831], ["O", "4c", 0.158, 0.0887, 0.0239]], "relaxed_in": "r²SCAN", "starting_structure": "a guess, made by putting other elements into another crystal's structure, and relaxing or resizing it with learned potentials"}, "ground_state": {"method": "r²SCAN", "program": "dft", "energy_above_hull_meV_per_atom": 7, "magnetic_order": "none"}, "notes_on_the_results": {"notes": ["The bands have a gap of 4.51 eV, against a gap of 4.52 eV without spin–orbit coupling. r²SCAN puts empty f bands too low and filled ones too high, so these results would be unreliable if the narrow f bands of La lay near a band edge, which this calculation doesn't tell.", "Within 0.3 eV of their bottom, the conduction bands have minima at Γ (one valley)."]}, "run_times": {"this_property": ["r²SCAN+SOC single point with band energies, 3 runs (40 atoms, 24 k-points): from 58 s (bands at 24 k-points) to 3.0 min (bands at 47 k-points) on 16 vCPUs, summing to 6.8 min.", "BoltzTraP2, band interpolation and Boltzmann transport (40 atoms, 80 bands, 144 irreducible k-points): 12 s on 4 vCPUs (Intel Xeon).", "BoltzTraP2, band interpolation and search for valleys (40 atoms, 80 bands, 144 irreducible k-points): 3 s on 4 vCPUs (Intel Xeon).", "Together these used 1.8 vCPU-hours."]}}